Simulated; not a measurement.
{"subject": "Diffusion of one Os adatom on Mo(211)", "series": ["Adatoms on Mo(211), in which the adatom changes", "Os adatoms on metals' bcc (211) faces, in which the substrate's metal changes"], "substrate": "The cell has Mo₈₄ and one adatom, in 10.89 × 13.34 Å at 90°, and is 23.2 Å high. It was cut from the bcc crystal (a = 3.143 Å in r²SCAN+rVV10), with close-packed rows along x, and its lowest 36 atoms are held. The clean slab was relaxed in each semilocal method, also from one random shake, which found nothing lower by over 0.02 eV. No other reconstruction was tried, whatever the real face does.", "method": {"r²SCAN+rVV10": "Plane-wave PAW in the DFT code, with a cutoff of 570 eV (the middle of a smooth one), 3 × 3 k-points centred on Γ, Gaussian smearing of 0.15 eV extrapolated to zero, and a dipole correction. Spin is collinear, with a free moment. Each site and saddle is converged to 0.03 eV/Å on DFT's own forces, and each saddle's DFT curvature along its path is negative or nearly zero, unless a doubt says otherwise. Forces had an SCF tolerance of 1e-6 eV an atom, which is looser than the default. Each energy had the default, and the program's search for lower electronic states. In a magnetic slab that search keeps the order of the slab's moments.", "PBEsol": "Converged in the same way at its own lattice constant (-0.4%), with a cutoff of 420 eV. Its points began at r²SCAN+rVV10's, and it had no search of its own for other sites or paths.", "RPBE": "Converged in the same way at its own lattice constant (+1.0%), with a cutoff of 420 eV. Its points began at r²SCAN+rVV10's, and it had no search of its own for other sites or paths.", "search": "The learned potential PET-MAD-S v1.6.0 and then PET-OMAD-S v1.0.0, corrected to this case's 29 r²SCAN+rVV10 points, proposed the structures. From 9 unlike places it found 1 site and traced 2 paths between sites, and 1 exchange with one surface atom, of which DFT followed the lowest if it came within about 0.6 eV of the hops. Every energy here is DFT's, but which sites a saddle joins, and the stability of each point in other directions, rest on that corrected potential.", "left_out": "The energies have no zero-point or thermal part, and no spin–orbit coupling. The cell is neutral, and the surface has no defects but those named."}, "known_errors": ["Against 87 measured barriers on flat faces, mostly of metals, r²SCAN+rVV10's median error is 26% (0.08 eV), more often too high than too low, which misses our mark of 20%. Between cases that share an adatom or a substrate and differ by over 0.1 eV, it has the right order in 169 of 186 pairs, with a mean error of 47% of the mean difference. The measurements have errors too, and those of different laboratories sometimes differ severalfold. On the 67 that all three have, the median errors are 25% in r²SCAN+rVV10, 26% in PBEsol and 19% in RPBE.", "Against 26 measured adsorption energies of metal atoms, nearly all on metals, r²SCAN+rVV10's median error is 26% (0.53 eV; always guessing the measured median gives 15%), and it binds too strongly in 21. That misses our mark of 10%.", "A harder search from other starts, begun on another potential, was made for 24 random cases of this sort. It changed none of 31 barriers by over 0.03 eV, and 2 more had a value in only one of the searches. Rearranged structures are only met by chance, and it met one over 0.1 eV below the usual search's lowest in 1 of those cases. In one its lowest site was 1.6 eV (20%) higher.", "In 15 random cases on flat metals, two more layers with a finer k-mesh and more vacuum changed barriers by a mean of 0.01 eV (2% of their mean size) and at most 0.03 eV, and adsorption energies by a mean of 0.04 eV (1% or less of their mean size) and at most 0.14 eV. In 1 case the larger cell gave no barrier. In one more the two cells' lowest sites were unlike structures, 2.8 eV apart.", "In 11 random cases on flat metals, a wider cell changed barriers by a mean of 0.01 eV (3% of their mean size) and at most 0.07 eV, and adsorption energies by a mean of 0.04 eV (1% of their mean size) and at most 0.11 eV. In one more the two cells' lowest sites were unlike structures, 1.1 eV apart."], "meanings": "An adsorption energy is from the clean slab and the free atom, and is negative where the atom binds. A barrier for hopping is the highest saddle on the lowest route that was found from the adatom's lowest site to a copy of it, less that site's energy. A structure counts as rearranged, and not as a site, if an atom of the slab has left its place, or if the adatom lies over 2 Å below where it would touch the slab from above (by covalent radii). In an exchange the adatom takes a surface atom's place, and that atom becomes the adatom. Its barrier also counts from the lowest site.", "doubts": ["Some of these results are doubtful; see the notes after them."], "energies_eV": {"barrier for hopping, in the easiest direction": {"r²SCAN+rVV10": 0.776, "PBEsol": 0.758, "RPBE": 0.709}, "barrier for hopping, in any other direction": {"r²SCAN+rVV10": 2.076, "PBEsol": 2.202, "RPBE": 1.836}, "barrier for exchange with a surface atom": {"r²SCAN+rVV10": 1.292, "PBEsol": 1.274, "RPBE": 1.194}, "adsorption energy": {"r²SCAN+rVV10": -7.538, "PBEsol": -8.467, "RPBE": -6.825}, "adsorption energy in the rearranged structure": {"r²SCAN+rVV10": -7.573}}, "agreement_between_methods": ["The barrier for hopping spans 0.067 eV among these 3 methods, or 9% of their mean size.", "The adsorption energy spans 1.642 eV among these 3 methods, or 22% of their mean size.", "Of the easiest hop and exchange, the easiest hop is lower in r²SCAN+rVV10, PBEsol and RPBE.", "They agree on the sign of each energy that more than one of them gives."], "rates_per_second": {"about": "At 25, 100, 250 and 400 °C, for crossing one copy of that saddle from the site that its barrier counts from, by transition-state theory with no tunnelling or recrossing. Every method takes r²SCAN+rVV10's prefactors, which treat the adatom alone, on a held slab, as a quantum harmonic oscillator. The prefactors haven't been checked against measurements, and an error of 0.1 eV in a barrier changes a rate 49-fold at 25 °C and 5.6-fold at 400 °C.", "hopping, in the easiest direction": {"prefactor": "2.3e12, 2.3e12, 2.3e12, 2.3e12 (from vibrations of 1.9, 2.3 and 4.5 THz at the site, and 2.0 and 4.2 THz across the saddle)", "r²SCAN+rVV10": "1.8e-1, 7.7e1, 7.8e4, 3.6e6", "PBEsol": "3.6e-1, 1.3e2, 1.2e5, 4.9e6", "RPBE": "2.4e0, 6.2e2, 3.4e5, 1.1e7", "fastest_over_slowest": "14, 8, 4.4, 3.2"}, "hopping, in any other direction": {"prefactor": "1.4e12, 1.4e12, 1.4e12, 1.4e12 (from vibrations of 1.9, 2.3 and 4.5 THz at the site, and 2.8 and 4.8 THz across the saddle)", "r²SCAN+rVV10": "1.2e-23, 1.3e-16, 1.4e-8, 4.1e-4", "PBEsol": "8.6e-26, 2.6e-18, 8.8e-10, 4.7e-5", "RPBE": "1.3e-19, 2.3e-13, 2.9e-6, 2.6e-2", "fastest_over_slowest": "1.5e6, 8.8e4, 3.4e3, 5.5e2"}, "exchange with a surface atom": {"prefactor": "2.3e12, 2.3e12, 2.3e12, 2.3e12 (assumed to be that for hopping in the easiest direction, so these rates may be tenfold off or more)", "r²SCAN+rVV10": "3.4e-10, 8.3e-6, 8.3e-1, 4.9e2", "PBEsol": "6.8e-10, 1.4e-5, 1.2e0, 6.7e2", "RPBE": "1.5e-8, 1.7e-4, 7.3e0, 2.7e3", "fastest_over_slowest": "45, 21, 8.8, 5.4"}}, "routes_in_r²SCAN+rVV10": {"barrier for hopping, in the easiest direction": "The route runs along the close-packed rows. On the corrected potential the route has 1 move, of 2.7 Å, and advances by (2.7, 0.0) Å.", "barrier for hopping, in any other direction": "The route runs across the close-packed rows. On the corrected potential the route has 1 move, of 4.5 Å, and advances by (0.0, -4.5) Å.", "barrier for exchange with a surface atom": "On the corrected potential the Mo atom that is pushed out ends 4.3 Å from where the adatom was, across the close-packed rows."}, "sites_and_saddles_in_r²SCAN+rVV10": {"lowest site": {"nearest_neighbours_A": "1 Mo at 2.38, 2 Mo at 2.56, 1 Mo at 2.76", "height_over_the_clean_slab's_outermost_atom_A": 1.03, "most_displaced_atom_of_the_slab": "Mo, by 0.05 Å", "adatom's_Bader_charge_e": -0.92, "adatom's_Hirshfeld_moment_muB": 0.01, "cell's_moment_muB": 0.23, "change_in_the_work_function_eV": 0.05, "atoms_around_the_adatom_A": "Os 0.00 0.00 0.00; Mo 1.03 0.00 -2.15; Mo -0.82 2.22 -0.99; Mo -0.82 -2.22 -0.99; Mo -1.78 0.00 -2.10; Mo 1.93 2.19 -1.01; Mo 1.93 -2.19 -1.01; Mo 0.03 2.22 -3.40; Mo 0.03 -2.22 -3.40"}, "saddle of the hop in the easiest direction": {"energy_over_the_lowest_site_eV": 0.776, "nearest_neighbours_A": "1 Mo at 2.40, 2 Mo at 2.54", "height_over_the_clean_slab's_outermost_atom_A": 1.12, "most_displaced_atom_of_the_slab": "Mo, by 0.16 Å", "adatom's_Bader_charge_e": -0.84, "adatom's_Hirshfeld_moment_muB": 0.74, "cell's_moment_muB": 0.71, "change_in_the_work_function_eV": 0.09, "adatom's_rough_share_of_the_motion_along_the_path": 0.92, "atoms_around_the_adatom_A": "Os 0.00 0.00 0.00; Mo -0.39 0.00 -2.37; Mo 0.63 2.20 -1.09; Mo 0.63 -2.21 -1.09; Mo -2.10 2.17 -1.10; Mo -2.10 -2.17 -1.10; Mo 2.39 0.00 -2.17; Mo -3.07 0.00 -2.21; Mo 3.29 2.24 -1.10; Mo 3.29 -2.24 -1.10"}, "saddle of the hop in another direction": {"energy_over_the_lowest_site_eV": 2.076, "nearest_neighbours_A": "1 Mo at 2.33, 1 Mo at 2.34", "height_over_the_clean_slab's_outermost_atom_A": 1.92, "most_displaced_atom_of_the_slab": "Mo, by 0.11 Å", "adatom's_Bader_charge_e": -0.58, "adatom's_Hirshfeld_moment_muB": 1.22, "cell's_moment_muB": 1.53, "change_in_the_work_function_eV": -0.03, "adatom's_rough_share_of_the_motion_along_the_path": 0.96, "atoms_around_the_adatom_A": "Os 0.00 0.00 0.00; Mo 1.41 0.00 -1.86; Mo -1.46 0.00 -1.83; Mo 0.37 2.21 -3.01; Mo 0.37 -2.22 -3.01; Mo -0.55 0.00 -4.28"}, "saddle of the exchange": {"energy_over_the_lowest_site_eV": 1.292, "nearest_neighbours_A": "1 Mo at 2.39, 1 Mo at 2.46, 1 Mo at 2.51, 1 Mo at 2.77", "height_over_the_clean_slab's_outermost_atom_A": 0.68, "most_displaced_atom_of_the_slab": "Mo, by 1.22 Å, with its neighbours 1 Mo at 2.39, 1 Os at 2.39, 1 Mo at 2.67 Å", "adatom's_Bader_charge_e": -0.89, "adatom's_Hirshfeld_moment_muB": 0.55, "cell's_moment_muB": 0.96, "change_in_the_work_function_eV": 0.04, "adatom's_rough_share_of_the_motion_along_the_path": 0.41, "atoms_around_the_adatom_A": "Os 0.00 0.00 0.00; Mo -0.31 -2.37 -0.08; Mo -1.41 0.92 -1.80; Mo 1.47 0.94 -1.81; Mo 2.37 -1.26 -0.67; Mo -0.37 3.09 -0.66; Mo 0.41 -1.32 -2.95; Mo -2.94 -1.31 -0.71; Mo 2.34 3.13 -0.67; Mo -2.27 -1.30 -3.07; Mo 1.44 -3.51 -1.74"}, "end of the exchange": {"nearest_neighbours_A": "1 Mo at 2.51, 1 Mo at 2.52, 1 Mo at 2.56, 1 Mo at 2.66, 1 Mo at 2.70, 1 Mo at 2.81, 1 Mo at 2.95, 1 Mo at 2.99", "height_over_the_clean_slab's_outermost_atom_A": -0.08, "most_displaced_atom_of_the_slab": "Mo, by 2.55 Å, with its neighbours 1 Mo at 2.39, 1 Os at 2.52, 1 Mo at 2.71 Å", "place": "in the place of the atom that it pushed out", "adatom's_Bader_charge_e": -1.12, "adatom's_Hirshfeld_moment_muB": 0.02, "cell's_moment_muB": 0.5, "change_in_the_work_function_eV": -0.06, "atoms_around_the_adatom_A": "Os 0.00 0.00 0.00; Mo 0.89 0.10 -2.35; Mo 0.99 -1.99 1.20; Mo -0.96 -2.15 -0.99; Mo -2.66 0.12 0.10; Mo -0.91 2.35 -0.97; Mo 2.81 0.07 0.11; Mo -1.86 0.11 -2.28; Mo 1.85 -2.12 -1.04; Mo 1.79 2.28 -0.99; Mo -0.02 -2.13 -3.60"}}, "clean_surface": {"work_function_eV": {"r²SCAN+rVV10": 4.17, "PBEsol": 4.17, "RPBE": 3.91}, "top_layer's_d_band_centre_from_the_Fermi_level_eV": {"r²SCAN+rVV10": {"Mo": -0.21}}, "largest_Hirshfeld_moment_of_an_atom_muB": {"r²SCAN+rVV10": 0.22, "PBEsol": 0.0, "RPBE": 0.0}}, "free_atom": {"moment_muB": {"r²SCAN+rVV10": 4.0, "PBEsol": 4.0, "RPBE": 4.0}}, "notes_on_the_results": {"doubts": ["The search met a structure in which the atom has gone beneath the surface, or displaced or reacted with its atoms, and which is 0.04 eV lower in r²SCAN+rVV10. So any barriers are those of a metastable adatom. In r²SCAN+rVV10 that structure is the exchange's end.", "For the lowest site and end of the exchange, the program warned in r²SCAN+rVV10 that it couldn't confirm the electronic state as the lowest.", "The clean slab is magnetic in r²SCAN+rVV10 (up to 0.22 μB on an atom), but not in PBEsol and RPBE. That magnetism may be an error of the functional, which its values then carry."]}, "run_times": ["r²SCAN+rVV10 relaxation of a bulk metal in the DFT code (1 atoms): 9 s on 8 vCPUs (AMD EPYC).", "r²SCAN+rVV10 relaxation of a clean slab (84 atoms): 2,131 s on 16 vCPUs (AMD EPYC).", "search for sites and paths on the learned potential PET-MAD-S v1.6.0 (85 atoms): 183 s on 8 vCPUs (Intel Xeon).", "r²SCAN+rVV10 single points that steer the search in the DFT code, 6 runs (85 atoms): 35 to 101 s each on one H100.", "search for sites and paths on the learned potential PET-OMAD-S v1.0.0, corrected to the DFT points so far, 3 runs (85 atoms): 160 to 352 s each on 8 vCPUs (AMD EPYC, Intel Xeon).", "r²SCAN+rVV10 points that settle a minimum, and its search for lower states, in the DFT code, 2 runs (85 atoms): 140 to 176 s each on one H100.", "r²SCAN+rVV10 points that settle a saddle, and its search for lower states, in the DFT code, 3 runs (85 atoms): 134 to 242 s each on one H100.", "r²SCAN+rVV10 single point of a clean slab, with the search for lower states, in the DFT code (84 atoms): 154 s on one H100.", "r²SCAN+rVV10 states of a free atom in the DFT code (1 atoms): 363 s on 8 vCPUs (AMD EPYC).", "r²SCAN+rVV10 single points for the adatom's vibrations in the DFT code, 3 runs (85 atoms): 79 to 106 s each on one H100.", "PBEsol relaxation of a bulk metal in the DFT code (1 atoms): 7 s on 8 vCPUs (AMD EPYC).", "PBEsol relaxation of a clean slab, 2 runs (84 atoms): 53 to 301 s each on 16 vCPUs (AMD EPYC).", "PBEsol single point of a clean slab, with the search for lower states, in the DFT code (84 atoms): 290 s on 16 vCPUs (AMD EPYC).", "PBEsol states of a free atom in the DFT code (1 atoms): 23 s on 8 vCPUs (AMD EPYC).", "PBEsol points that settle a minimum, and its search for lower states, in the DFT code (85 atoms): 44 s on one H100.", "PBEsol points that settle a saddle, and its search for lower states, in the DFT code, 3 runs (85 atoms): 39 to 78 s each on one H100.", "RPBE relaxation of a bulk metal in the DFT code (1 atoms): 7 s on 8 vCPUs (AMD EPYC).", "RPBE relaxation of a clean slab, 2 runs (84 atoms): 43 to 375 s each on 16 vCPUs (AMD EPYC).", "RPBE single point of a clean slab, with the search for lower states, in the DFT code (84 atoms): 322 s on 16 vCPUs (AMD EPYC).", "RPBE states of a free atom in the DFT code (1 atoms): 55 s on 8 vCPUs (AMD EPYC).", "RPBE points that settle a minimum, and its search for lower states, in the DFT code (85 atoms): 47 s on one H100.", "RPBE points that settle a saddle, and its search for lower states, in the DFT code, 3 runs (85 atoms): 49 to 125 s each on one H100."]}